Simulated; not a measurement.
{"formula": "Na(O2)F2", "space_group": "P-1", "property": "relaxed structure and formation energy", "method": {"name": "r²SCAN+rVV10", "program": "dft", "known_error": "On layered crystals in our tests, it missed measured formation enthalpies by 0.08 eV per atom and volumes by 1.9% on average; but in 131 F-rich crystals, r²SCAN+rVV10, mostly without a U, made every volume smaller than the measured one, by 6% on average. Its competing phases and elements may have used any of our builds. Put on one zero, their energies agreed within 0.13 meV per atom in nine of ten, but about one magnetic run in fifty ended in another state."}, "notes": ["DFT took every step of the relaxation. No distortion of lower symmetry was looked for, except any that an order of spins or orbitals brings, so the crystal may be unstable against one.", "The hull is built from a list of measured and predicted phases of these elements, in the same method. Most of those were relaxed by a learned potential and then loosely by DFT, which in a few left the potential's cell as it was.", "The formation energy is relative to bcc Na, O₂ molecules and F₂ molecules.", "Its gap is called direct or indirect in the zone of the magnetic cell, which is twice as large as the crystal's primitive cell and folds its bands.", "Where the moments lie on non-metals, the gap in r²SCAN+rVV10 can be far narrower than a hybrid functional's.", "r²SCAN+rVV10 can choose the wrong magnetic order, or give one to a crystal that really has none."], "caution": "Some of these results are doubtful; see the notes after them.", "values": {"formation_energy_eV_per_atom": -1.219, "energy_above_hull_meV_per_atom": 36, "cohesive_energy_eV_per_atom": 2.94, "band_gap_eV": 1.31, "gap_is_direct": false, "least_direct_gap_eV": 1.33, "density_g_per_cm3": 2.51, "volume_Å3_per_atom": 12.29, "magnetic_order": "antiferromagnetic", "kind_of_order_is_decided_in_this_method": true, "net_moment_μB_per_formula_unit": 0.0, "dimensions_of_bonding": 2, "is_polar": false, "nearest_neighbours_Å": {"O–O": 1.15, "O–F": 2.07, "Na–F": 2.28}, "neighbours": {"Na": "6 F (2 at 2.28 and 4 at 2.31 Å) [NaF₆ octahedron, angles 78 to 102°]", "O": "1 O at 1.15 Å", "F": "1 O at 2.07 Å and 3 Na (1 at 2.28 and 2 at 2.31 Å)"}, "shortest_distances_of_other_pairs_Å": {"Na–Na": 3.37}, "lowest_mixture_of_other_formulas": [{"formula": "NaF", "space_group": "Fm-3m", "share_of_atoms": 0.4, "formation_energy_eV_per_atom": -2.981, "structure_is_from": "the Materials Project"}, {"formula": "OF", "space_group": "C2", "share_of_atoms": 0.4, "formation_energy_eV_per_atom": -0.121, "structure_is_from": "Alexandria"}, {"formula": "O2", "space_group": "C2/m", "share_of_atoms": 0.2, "formation_energy_eV_per_atom": -0.068, "structure_is_from": "the Materials Project"}], "energy_above_that_mixture_meV_per_atom": 36}, "structure": {"cell": {"a": 3.367, "b": 3.407, "c": 6.033, "alpha": 90.37, "beta": 98.27, "gamma": 115.88}, "sites": [["Na", "1a", 0, 0, 0], ["O", "2i", 0.1589, 0.6564, 0.4912], ["F", "2i", 0.4023, 0.6831, 0.1922]], "relaxed_in": "r²SCAN+rVV10", "before_relaxation": {"source": "a calculated one from the Alexandria database", "space_group": "C2/m", "cell": {"a": 6.248, "b": 3.566, "c": 6.955, "beta": 100.09}, "sites": [["Na", "2a", 0, 0, 0], ["O", "4i", 0.4084, 0, 0.4557], ["F", "4i", 0.3653, 0, 0.1635]]}}, "notes_on_the_results": {"notes": ["The crystal's relaxation began in space group C2/m with 5 atoms in the primitive cell, and didn't keep that symmetry.", "Through its 6 F, Na shares edges with 6 Na. That count leaves out O.", "The strongest bonds, judged by their lengths, form layers and separate O₂ groups, and the shortest contact between those is O–F at 2.07 Å.", "Started from a learned potential's guess instead, DFT relaxes the crystal into another form, which isn't clearly lower.", "Another structure of this formula, one from Alexandria in space group C2/m, lies 18 meV per atom above the crystal."]}, "run_times": {"relaxation_and_ground_state": ["The learned potential PET-MAD, first guess at the structure, which DFT may not use (5 atoms): 16 s on 4 vCPUs (AMD EPYC).", "r²SCAN+rVV10 single point, 34 runs: from 3 s (5 atoms, 108 k-points, light settings) to 11 s (5 atoms, 147 k-points, spin-polarised) on 4 vCPUs, summing to 3.3 min.", "r²SCAN+rVV10 single point, 6 runs (10 atoms, spin-polarised, light settings): from 4 s (128 k-points) to 14 s (150 k-points) on 16 vCPUs (Intel Xeon), summing to 38 s.", "r²SCAN+rVV10 relaxation, 3 runs (5 atoms, spin-polarised): from 7 s (100 k-points, 2 steps) to 21 s (100 k-points, 11 steps) on 4 vCPUs, summing to 38 s.", "r²SCAN+rVV10 relaxation, 19 runs (spin-polarised): from 5 s (5 atoms, 147 k-points, 6 steps) to 33 s (10 atoms, 288 k-points, 15 steps) on 16 vCPUs, summing to 4.0 min.", "r²SCAN+rVV10 single point with band energies, 2 runs (10 atoms, 360 k-points, spin-polarised): 17 s (bands at 30 k-points) and 23 s (bands at 250 k-points) on 16 vCPUs (Intel Xeon).", "Together these used 1.7 vCPU-hours."]}}